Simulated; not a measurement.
{"formula": "V2CAs", "space_group": "P6_3/mmc", "property": "Raman spectrum", "method": {"name": "harmonic modes at Γ, from force constants by perturbation theory in r²SCAN", "program": "The DFT code, with our own scripts for the modes and their symmetries", "known_error": "In our tests on 8 metals, half of 23 measured Raman lines were met within 2.1%, but three were 13 to 15% off."}, "notes": ["The lines' areas aren't calculated.", "The k-points can move a metal's low modes far: in our tests a denser mesh raised one by half in one metal, and made a large imaginary one real in another."], "caution": "Some of these results are doubtful; see the notes after them.", "structure": {"cell": {"a": 3.11, "c": 11.243}, "sites": [["V", "4f", "1/3", "2/3", 0.5915], ["C", "2a", 0, 0, 0], ["As", "2c", "1/3", "2/3", 0.25]], "relaxed_in": "r²SCAN", "starting_structure": "a calculated one from the Materials Project"}, "values": {"lines_allowed_by_symmetry": 4, "strongest_line_cm-1": null, "strongest_line_percent_of_area": null, "strongest_line_efficiency_1e-9_per_cm_per_sr": null, "total_efficiency_1e-9_per_cm_per_sr": null, "lines": [{"frequency_cm-1": 139, "symmetry": "E2g", "kinetic_energy_and_motion": "As 83%, V 17%"}, {"frequency_cm-1": 245, "symmetry": "E1g", "kinetic_energy_and_motion": "V 100%"}, {"frequency_cm-1": 281, "symmetry": "E2g", "kinetic_energy_and_motion": "V 83%, As 17%"}, {"frequency_cm-1": 344, "symmetry": "A1g", "kinetic_energy_and_motion": "V 100%"}], "optical_modes_by_where_symmetry_allows_them": {"Raman": "A1g + E1g + 2E2g", "infrared": "2A2u + 2E1u", "neither Raman nor infrared": "2B1g + 2B2u + 2E2u"}}, "ground_state": {"method": "r²SCAN", "program": "dft", "energy_above_hull_meV_per_atom": 12, "magnetic_order": "none"}, "notes_on_the_results": {"notes": ["In r²SCAN the crystal has no gap, so any laser would be in resonance.", "A separate calculation of its harmonic spectrum, by frozen waves, found no imaginary mode at its own wavevectors."]}, "run_times": {"this_property": ["r²SCAN DFPT Γ-point phonons with their ground state (8 atoms, 1,280 k-points): 6.1 min on 16 vCPUs (AMD EPYC)."]}}